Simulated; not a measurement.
{"property": "migration barrier of a dopant or an impurity", "host": "SiC", "host_structure": "4H", "guest": "In", "defect": "interstitial In", "charge": 1, "unpaired_electrons": 0, "choice_of_charge": "A rough first look in r²SCAN tried the charges +3 and +1. This one was taken as the lowest of those over part of the gap. It needn't be the stable one at a given Fermi level.", "definition": "The highest point of the lowest path that was found on which the guest can travel without end in at least one direction, counted from the defect's lowest form (a form is a relaxed local minimum), at a fixed charge and spin. As for diffusion in equilibrium, the path needn't pass through that form, though a guest that starts there has to get out of it first. The guest may take a host atom's site while that atom stays beside it (within 3.3 Å for the lowest form, unless the path has a lower one, and about 4.7 Å on the way, or 0.3 Å more in the larger cell). It leaves out the energy to form the defect, and any trapping at others.", "method": "Plane-wave PAW DFT in our DFT code, on the host's r²SCAN lattice, with the supercell fixed and all atoms free. Forms were relaxed from many starts and joined by climbing-image elastic bands, in r²SCAN at 420 eV, in 96 sites with one mean-value k-point. The search then went on from its low forms and hops in 400 sites with one mean-value k-point. In all it took 122 relaxations and 106 bands in r²SCAN. r²SCAN's barrier is from single points on the deciding structures, at 520 eV with 2×2×2 k-points. HSE06's adds to each of those the change from r²SCAN to HSE06 in the 96-site cell, where both relaxed the forms and the bands. HSE06 had no search of its own. The barrier has no spin polarisation. Single points at 420 eV, with the searches' k-points, then tested the lowest form and the highest saddle against r²SCAN's triplet and, if that lay under 2.5 eV above, against a start with opposite spins. Warnings about magnetism can come from those. A charged cell has a uniform background, and no correction, which would nearly cancel in a barrier. There is no zero-point, thermal, spin–orbit or added dispersion term.", "known_errors": "Against measured barriers of interstitials, r²SCAN missed 13 in covalent semiconductors, mostly silicon, by 0.11 eV on average (at worst 0.75 too low); 5 of H, Li and He in TiO₂, SnO₂ and In₂O₃ by 0.42 eV on average (at worst 1.15 too low); and 10 loosely measured ones, most in nitrides, by 0.43 eV on average (at worst 1.15 too low). HSE06 did about as well. None was of a halogen or in HfO₂, ZrO₂ or Al₂O₃, and a measured barrier can include trapping or be along a harder direction. The search can miss a lower form or path. A second one, with other random starts and twice the effort, moved 3 of 97 barriers by over 0.1 eV. VASP, on the same structures, came within 0.02 eV of 18 r²SCAN barriers of closed-shell defects in hosts with a gap, on average, and 0.11 at worst.", "migration_barrier_eV": {"r2SCAN": 3.24, "HSE06": 3.33}, "r2SCAN_barrier_is_for_travel": "within the (0 0 1) plane", "directions": {"about": "These are r²SCAN's as relaxed, and those by extent count from form A. Directions and planes are in the conventional cell, and stand for their equivalents, which together may span more dimensions than one path does. All but the lowest had a lighter search, and so are upper bounds.", "r2SCAN_barriers_by_extent_of_travel_eV": {"within the (0 0 1) plane": 3.22, "in all three dimensions": 3.86}, "if_it_never_rests_on_a_host_site": {"r2SCAN_barrier_eV": 1.69, "from_a_form_whose_r2SCAN_energy_is_eV": 2.04, "which_is": "In between the sites. Nearest to the guest are 1 C at 1.99 Å, 4 C at 2.26 to 2.42 Å and 1 Si at 2.31 Å."}}, "path": {"about": "Structures and energies here are r²SCAN's as relaxed, before the final single points, and energies count from form A. A letter stands for all of a form's copies by symmetry, and a hop may be taken either way. Up to five of the lowest forms are listed, with those on the path. Other atoms than those named may lie well off their sites.", "forms": {"A": {"r2SCAN_energy_eV": 0.0, "is": "In 0.3 Å from a site of Si, with a displaced Si atom 2.5 Å from it. Nearest to the guest are 2 C at 2.04 Å, 2 C at 2.30 Å and 1 Si at 2.46 Å."}, "B": {"r2SCAN_energy_eV": 0.63, "is": "In 0.3 Å from a site of Si, with a displaced Si atom 2.5 Å from it. Nearest to the guest are 3 C at 2.04 to 2.14 Å, 1 C at 2.37 Å and 1 Si at 2.45 Å."}, "C": {"r2SCAN_energy_eV": 1.14, "is": "In on a site of Si, with a displaced Si atom 2.6 Å from it. Nearest to the guest are 4 C at 2.06 to 2.25 Å and 1 Si at 2.57 Å."}, "D": {"r2SCAN_energy_eV": 1.67, "is": "In 0.4 Å from a site of Si, with a displaced Si atom 2.5 Å from it. Nearest to the guest are 4 C at 2.04 to 2.28 Å and 1 Si at 2.49 Å."}, "E": {"r2SCAN_energy_eV": 1.71, "is": "In 0.4 Å from a site of Si, with a displaced Si atom 2.4 Å from it. Nearest to the guest are 2 C at 2.04 to 2.05 Å, 2 C at 2.32 to 2.33 Å and 1 Si at 2.41 Å."}, "F": {"r2SCAN_energy_eV": 2.04, "is": "In between the sites. Nearest to the guest are 1 C at 1.99 Å, 4 C at 2.26 to 2.42 Å and 1 Si at 2.31 Å."}, "G": {"r2SCAN_energy_eV": 2.19, "is": "In 1.0 Å from a site of Si, with a displaced Si atom 2.2 Å from it. Nearest to the guest are 1 C at 1.95 Å, 1 Si at 2.22 Å and 3 C at 2.22 to 2.36 Å."}}, "hops": [{"hop": 1, "between": ["D", "A"], "largest_moves": "Si by 2.9 Å and In by 0.5 Å", "r2SCAN_energies_along_it_eV": [1.67, 1.66, 1.87, 2.19, 2.31, 1.98, 1.53, -0.01]}, {"hop": 2, "between": ["G", "D"], "largest_moves": "Si by 1.6 Å and In by 0.7 Å", "r2SCAN_energies_along_it_eV": [2.19, 2.2, 1.89, 1.71, 1.7, 1.67]}, {"hop": 3, "between": ["G", "B"], "largest_moves": "In by 2.2 Å, Si by 2.1 Å and Si by 1.3 Å", "r2SCAN_energies_along_it_eV": [2.19, 2.41, 2.73, 3.22, 2.57, 1.8, 1.13, 0.62], "is_the_highest": true}, {"hop": 4, "between": ["C", "B"], "largest_moves": "Si by 2.7 Å and In by 0.4 Å", "r2SCAN_energies_along_it_eV": [1.13, 1.56, 1.83, 2.23, 2.67, 2.07, 1.27, 0.63]}, {"hop": 5, "between": ["F", "C"], "largest_moves": "Si by 1.8 Å and In by 1.2 Å", "r2SCAN_energies_along_it_eV": [2.06, 2.24, 1.9, 1.7, 1.6, 1.13]}, {"hop": 6, "between": ["E", "D"], "largest_moves": "Si by 0.6 Å", "r2SCAN_energies_along_it_eV": [1.7, 1.76, 1.89, 1.76, 1.68]}, {"hop": 7, "between": ["E", "D"], "largest_moves": "Si by 0.6 Å", "r2SCAN_energies_along_it_eV": [1.71, 1.7, 1.89, 1.75, 1.68]}], "a_sequence_of_hops_that_repeats": [1, 2, 3, 4, 5, 5, 4, 3, 2, 6, 7, 1], "at_the_highest_saddle": "Nearest to the guest are 2 C at 1.99 to 2.01 Å, 3 Si at 2.30 to 2.43 Å and 1 C at 2.40 Å."}, "r2SCAN_as_relaxed_by_sites_in_the_supercell_eV": {"96": 3.23, "400": 3.22, "96, for the larger cell's form and saddle": 3.24}, "structures": {"about": "The cells are the host's r²SCAN ones. The atoms are those within 4.5 Å of the guest, in Å from it, as r²SCAN relaxed them. The saddle needn't lie beside the lowest form.", "space_group": "P6_3mc (186)", "conventional_cell_ang": [[3.078, 0.0, 0.0], [-1.539, 2.665, 0.0], [0.0, 0.0, 10.077]], "supercell_ang": [[15.388, 0.0, 0.0], [-7.694, 13.326, 0.0], [0.0, 0.0, 20.153]], "lowest_form": ["In 0.00 0.00 0.00", "C -1.56 -0.90 -0.95", "C 0.25 0.14 2.02", "C 1.97 -0.78 -0.89", "C 0.31 2.09 -0.89", "Si 1.77 1.02 -1.36", "Si -2.91 0.12 -0.22", "Si -1.35 -2.58 -0.22", "Si -1.32 1.04 2.42", "Si 0.25 -1.66 2.42", "Si -1.31 2.83 -0.19", "Si 1.80 -2.55 -0.19", "Si 1.80 1.04 2.40", "Si -1.35 -0.78 -2.78", "C -2.82 0.14 1.69", "C -1.29 -2.52 1.69", "C 0.20 0.11 -3.39", "Si 1.82 -0.76 -2.85", "Si 0.25 1.96 -2.86", "C -2.81 1.91 -0.84", "C 0.25 -3.39 -0.84", "Si 1.79 3.01 -0.09", "Si 3.50 0.04 -0.09", "C -1.28 2.80 1.70", "C 1.78 -2.51 1.70", "C 1.79 2.82 1.74", "C 3.34 0.14 1.74", "C 3.32 1.91 -0.81", "Si -2.83 -1.64 2.33", "Si -2.83 1.91 -2.74", "Si 0.24 -3.41 -2.74", "Si 0.23 3.71 2.35", "Si 3.33 -1.65 2.35", "C -2.86 0.15 -3.39", "C -1.30 -2.55 -3.39"], "highest_saddle": ["In 0.00 0.00 0.00", "C 1.34 -0.24 -1.45", "C -1.06 1.19 1.23", "Si -1.60 1.56 -0.51", "C 1.00 -1.82 1.21", "Si 1.25 -0.10 2.07", "Si 1.15 -1.98 -0.80", "C -2.28 0.02 -1.33", "Si 2.62 0.87 -0.71", "Si -2.17 -1.77 -0.68", "C 2.56 0.90 1.22", "C -2.12 -1.71 1.22", "C -0.56 -2.65 -1.30", "Si -2.31 0.05 1.92", "C -0.65 2.85 -1.34", "Si -0.59 -2.65 1.86", "Si 1.00 -0.01 -3.24", "Si -0.65 2.83 1.91", "Si 0.93 3.57 -0.66", "Si -2.15 0.03 -3.20", "C 2.48 2.66 -1.29", "C 0.93 3.57 1.23", "C -0.59 -0.86 -3.80", "C 0.97 0.01 3.85", "Si -3.83 0.92 -0.65", "C 2.64 -2.78 -1.35", "Si 2.48 2.69 1.85", "C -3.82 0.93 1.25", "Si 2.54 -2.68 1.86", "Si -0.58 -2.64 -3.21", "Si -0.60 2.71 -3.21", "C 0.95 1.79 -3.80", "C 4.13 -0.01 -1.32", "C -2.16 0.03 3.78", "Si -2.23 3.75 -0.66", "C -2.20 3.69 1.25", "Si 4.08 0.01 1.86"]}, "warnings_in_any_run_including_those_set_aside": {"cutoff_below_recommended": "The cutoff of 420 eV is below the recommended 500 eV.", "neb_end_point": "The first end point is at least 0.538 eV higher than another geometry on the same side of the energy maximum, so the barrier from this end point is underestimated.", "barrier_in_doubt": "The path is highest at an end point, so it has no barrier, to the accuracy of force_tolerance.", "lost_moment": "An atom or the cell lost its initial magnetic moment.", "gap_may_close": "The band gap may be spurious or overestimated because this calculation uses exact exchange with too few k-points."}, "run_times": ["a first look at one charge, with several r²SCAN relaxations side by side, in our DFT code (97 atoms): 180 s on 16 vCPUs (AMD EPYC).", "a stretch of the search, which is many r²SCAN relaxations and elastic bands, in our DFT code, 5 runs (97 to 401 atoms): 893 to 7,762 s each on 16 vCPUs (AMD EPYC).", "r²SCAN single point, in our DFT code, 2 runs (97 atoms): 15 to 16 s each on 16 vCPUs (AMD EPYC).", "r²SCAN single point, at the higher cutoff and on the finer mesh, in our DFT code, 3 runs (401 atoms): 290 to 332 s each on 16 vCPUs (AMD EPYC).", "relaxations in r²SCAN and then in HSE06, in our DFT code (97 atoms): 53 s on 16 vCPUs (AMD EPYC).", "elastic bands in r²SCAN and then in HSE06, with their ends' relaxations, in our DFT code, 2 runs (97 atoms): 461 to 520 s each on 16 vCPUs (AMD EPYC).", "HSE06 single point, in our DFT code (97 atoms): 44 s on 16 vCPUs (AMD EPYC).", "r²SCAN single points that test a closed shell against spin-polarised states, in our DFT code (401 atoms): 564 s on 16 vCPUs (AMD EPYC).", "r²SCAN and HSE06 single points that test a closed shell against spin-polarised states, in our DFT code, 2 runs (97 atoms): 232 to 252 s each on 16 vCPUs (AMD EPYC)."]}